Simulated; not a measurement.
{"title": "The residual resistivity of W (bcc) with S on sites of W, 3.0 for each 100 of all its sites", "composition, at.%": {"W": 97.0, "S": 3.0}, "the perfect crystal": "W (bcc), Im-3m (229)", "series": ["The residual resistivity of W (bcc) with S on sites of W", "The residual resistivity of W (bcc) with defects, about 3 for each 100 of all the crystal's sites", "The residual resistivity of metals with S on sites of the host, about 3 for each 100 of all the crystal's sites"], "method": "The Kubo–Greenwood formula, summed by our own script on the levels and velocities of plane-wave PAW DFT in VASP 6.6.1, in r²SCAN, PBEsol and LDA, all on structures that PBEsol relaxed at 400 eV on 2×2×2 k-points. Each method has one self-consistent run on each cell, on 8 other inequivalent k-points, at 400 eV, with a Gaussian smearing of 0.1 eV and the PBE PAW datasets S and W. The runs have no spin, and no moments were tried. A periodic cell conducts perfectly by itself, so each one's conductivity, as a mean over directions, was summed with an added scattering rate η of 0.1 to 0.5 eV (a Lorentzian's half width), and fitted to 1/(ρ + aη) + cη. The result is the cells' mean ρ, and the extrapolation is our own. The atoms are at rest, so it leaves out phonons, as well as grain boundaries, surfaces, spin–orbit coupling and localisation beyond the cell.", "structures found by": "Three supercells of different shapes each had 200 W sites. In each, 6 random W atoms were replaced by S. Each cell was shaken and relaxed on the learned potential PET-MAD, and PBEsol then relaxed its atoms and its cell. The disorder is frozen in, and wasn't annealed. We didn't calculate whether the crystal would hold so much, or would hold it in this form, so a real film may instead have other defects, clusters or a second phase.", "our tests": "We compared about 680 of our results with about 3 defects for each 100 sites, in PBEsol, with the dilute limit by another method and program, which they needn't match exactly. In hosts with ample carriers, about 530 defects with no spin gave a median of 0.99 times that limit, with four fifths between 0.78 and 1.22 times, and all between 0.3 and 2.5. Another 70 weak scatterers, whose limit is under 5 µΩ·cm, gave 0.8 to 2.3 times, and 34 that were run with spin 0.2 to 1.9. In semimetals and other hosts with few carriers, 46 gave 0.1 to 3.3 times. That leaves out the cases that we call unresolved and ten whose guests lay in another place, and no larger amount was compared. The functionals share these errors, so their spread is no bound on them.", "lab check": "This method narrowly passed its lab check on crystals. r²SCAN (or PBEsol, for three with moments) was off by a factor of 1.32 on average, where our limit for passing is 1.35, against the measured residual resistivities of 21 crystals with 2 to 26% of vacancies or solutes. It gave 0.6 to 1.3 times the measured value, but 3.5 times for one nitride whose perfect crystal is unstable. It put in the right order all ten pairs that differ only in amount, and whose measured values differ by over 20%. None had interstitials or exchanged atoms, and none was of NiAl, TiN, Ru, Mo, Rh or Ir.", "doubts": ["Spin–orbit coupling, which these values lack, raised the resistivity of a lone defect of their sort by 46% in our other runs."], "results": {"r²SCAN": {"the residual resistivity, in µΩ·cm": 37.4, "the same from each cell alone, µΩ·cm": [39.2, 32.4, 40.7], "the same from η of 0.2 to 0.6 eV, µΩ·cm": 40.6, "the same for the perfect crystal, which should give zero, µΩ·cm": 0.1, "states at the Fermi level, per eV and atom": 0.42, "the perfect crystal's states there": 0.4}, "PBEsol": {"the residual resistivity, in µΩ·cm": 34.3, "the same from each cell alone, µΩ·cm": [35.6, 33.6, 33.8], "the same from η of 0.2 to 0.6 eV, µΩ·cm": 37.3, "the same for the perfect crystal, which should give zero, µΩ·cm": 0.1, "states at the Fermi level, per eV and atom": 0.46, "the perfect crystal's states there": 0.44}, "LDA": {"the residual resistivity, in µΩ·cm": 33.6, "the same from each cell alone, µΩ·cm": [34.9, 32.9, 33.0], "the same from η of 0.2 to 0.6 eV, µΩ·cm": 36.3, "the same for the perfect crystal, which should give zero, µΩ·cm": 0.1, "states at the Fermi level, per eV and atom": 0.47, "the perfect crystal's states there": 0.45}}, "the methods' range, as % of their mean": 11, "the resistivity over the number of defects for each 100 of all the sites, µΩ·cm": {"r²SCAN": 12, "PBEsol": 11, "LDA": 11}, "each element's rough share of the states at the Fermi level within the atoms' spheres, in r²SCAN, %": {"W": 99, "S": 1}, "the relaxed cells, in PBEsol": {"density, g/cm³": 19.2, "the perfect crystal's density, g/cm³": 19.7, "swelling over the perfect crystal with as many sites, % by volume (unsure by 0.5 points or more)": -0.3, "the largest principal strain of any cell against the perfect crystal, at equal volumes, % (unsure by up to 2 points)": 0.1, "rms move of the atoms from their sites, Å": 0.07, "shortest and typical distance from an atom of the first element to the nearest of the second, Å": {"S–S": [3.17, 5.24], "S–W": [2.42, 2.49], "W–W": [2.67, 2.7]}}, "the first cell": {"vectors, Å": [[-3.137, -6.28, -12.566], [3.136, -12.559, 6.283], [-14.133, -1.573, 4.717]], "atoms, Å": [["S", -7.87, -10.99, -4.34], ["S", -9.45, -16.05, -0.01], ["S", -4.39, -10.98, 1.55], ["S", -12.88, -6.32, 3.14], ["S", -9.8, -3.17, 3.1], ["S", -7.5, -1.59, 1.61], ["W", -9.4, -18.79, -3.15], ["W", -7.87, -17.23, -4.71], ["W", -6.28, -15.71, -6.29], ["W", -6.3, -18.84, -3.15], ["W", -4.72, -17.27, -4.71], ["W", -3.15, -15.7, -6.28], ["W", -1.58, -14.13, -7.86], ["W", -1.57, -17.27, -4.71], ["W", -14.13, -14.13, -4.7], ["W", -12.58, -12.56, -6.3], ["W", -14.13, -17.27, -1.58], ["W", -12.55, -15.7, -3.14], ["W", -10.99, -14.12, -4.73], ["W", -9.43, -12.55, -6.28], ["W", -7.84, -10.99, -7.85], ["W", -6.27, -9.43, -9.42], ["W", -4.7, -7.86, -11.0], ["W", -12.55, -18.84, 0.0], ["W", -10.97, -17.27, -1.57], ["W", -9.43, -15.67, -3.16], ["W", -7.85, -14.16, -4.74], ["W", -6.28, -12.57, -6.27], ["W", -4.72, -10.99, -7.85], ["W", -3.14, -9.42, -9.43], ["W", -7.87, -17.24, -1.56], ["W", -6.28, -15.69, -3.13], ["W", -4.72, -14.12, -4.72], ["W", -3.13, -12.56, -6.29], ["W", -1.56, -10.99, -7.86], ["W", -4.72, -17.27, -1.58], ["W", -3.15, -15.69, -3.14], ["W", -1.57, -14.13, -4.71], ["W", 0.0, -15.7, -3.14], ["W", -15.69, -9.43, -6.29], ["W", -14.11, -7.86, -7.87], ["W", -14.13, -10.99, -4.71], ["W", -12.56, -9.43, -6.26], ["W", -11.0, -7.87, -7.82], ["W", -14.13, -14.13, -1.57], ["W", -12.55, -12.57, -3.12], ["W", -11.02, -11.0, -4.72], ["W", -9.43, -9.42, -6.27], ["W", -7.85, -7.85, -7.85], ["W", -6.28, -6.28, -9.42], ["W", -12.6, -15.68, 0.01], ["W", -10.98, -14.14, -1.57], ["W", -9.41, -12.55, -3.14], ["W", -6.28, -9.42, -6.27], ["W", -4.72, -7.86, -7.85], ["W", -3.13, -6.28, -9.43], ["W", -10.98, -17.26, 1.55], ["W", -7.84, -14.12, -1.56], ["W", -6.31, -12.56, -3.15], ["W", -4.68, -10.99, -4.74], ["W", -3.13, -9.42, -6.28], ["W", -1.57, -7.84, -7.85], ["W", -7.87, -17.26, 1.56], ["W", -6.26, -15.69, 0.0], ["W", -4.71, -14.12, -1.57], ["W", -3.14, -12.56, -3.14], ["W", -1.57, -10.98, -4.72], ["W", -3.14, -15.7, 0.0], ["W", -1.58, -14.13, -1.57], ["W", -0.01, -12.55, -3.14], ["W", 0.0, -15.7, 0.0], ["W", -14.14, -7.85, -4.71], ["W", -12.56, -6.35, -6.28], ["W", -14.13, -10.99, -1.57], ["W", -12.56, -9.43, -3.14], ["W", -10.97, -7.86, -4.7], ["W", -9.44, -6.28, -6.3], ["W", -12.55, -12.56, 0.0], ["W", -10.98, -10.98, -1.57], ["W", -9.4, -9.43, -3.14], ["W", -7.85, -7.81, -4.73], ["W", -6.28, -6.27, -6.28], ["W", -4.71, -4.71, -7.85], ["W", -12.56, -15.7, 3.14], ["W", -10.99, -14.14, 1.57], ["W", -9.43, -12.56, 0.01], ["W", -7.84, -10.99, -1.5], ["W", -6.3, -9.43, -3.17], ["W", -4.72, -7.85, -4.72], ["W", -3.14, -6.28, -6.28], ["W", -9.42, -15.67, 3.18], ["W", -7.85, -14.13, 1.57], ["W", -6.27, -12.57, 0.02], ["W", -4.74, -10.99, -1.61], ["W", -3.14, -9.41, -3.14], ["W", -1.56, -7.84, -4.71], ["W", -6.3, -15.71, 3.13], ["W", -4.72, -14.16, 1.57], ["W", -3.16, -12.54, 0.01], ["W", -1.57, -10.99, -1.57], ["W", -14.13, -10.99, 1.57], ["W", -1.58, -14.12, 1.57], ["W", 0.01, -12.56, -0.01], ["W", 1.57, -14.13, 1.58], ["W", -15.7, -6.28, -3.15], ["W", -14.13, -7.85, -1.57], ["W", -12.56, -6.28, -3.14], ["W", -12.56, -9.41, 0.01], ["W", -10.98, -7.85, -1.58], ["W", -9.43, -6.28, -3.15], ["W", -7.85, -4.71, -4.71], ["W", -12.55, -12.57, 3.13], ["W", -10.98, -10.99, 1.57], ["W", -9.44, -9.41, 0.02], ["W", -7.84, -7.86, -1.56], ["W", -6.28, -6.28, -3.13], ["W", -4.71, -4.71, -4.71], ["W", -10.99, -14.13, 4.73], ["W", -9.42, -12.57, 3.14], ["W", -7.86, -10.98, 1.58], ["W", -6.27, -9.41, 0.01], ["W", -4.72, -7.86, -1.57], ["W", -3.15, -6.29, -3.14], ["W", -1.56, -4.71, -4.71], ["W", -9.43, -15.7, 6.29], ["W", -7.84, -14.11, 4.72], ["W", -6.29, -12.57, 3.12], ["W", -3.16, -9.43, 0.01], ["W", -1.57, -7.85, -1.57], ["W", -4.74, -14.12, 4.67], ["W", -3.16, -12.54, 3.13], ["W", -1.52, -10.98, 1.57], ["W", 0.0, -9.41, 0.0], ["W", -1.59, -14.12, 4.71], ["W", 0.0, -12.56, 3.15], ["W", -12.57, -12.56, 6.28], ["W", -14.13, -4.71, -1.57], ["W", -14.12, -7.84, 1.59], ["W", -12.54, -6.28, -0.03], ["W", -10.98, -4.7, -1.56], ["W", -12.55, -9.46, 3.14], ["W", -11.01, -7.85, 1.57], ["W", -9.42, -6.29, 0.01], ["W", -7.86, -4.71, -1.57], ["W", -6.28, -3.15, -3.14], ["W", -10.99, -11.0, 4.71], ["W", -9.44, -9.41, 3.14], ["W", -7.84, -7.86, 1.58], ["W", -6.3, -6.25, 0.01], ["W", -4.72, -4.7, -1.56], ["W", -3.15, -3.13, -3.14], ["W", -11.0, -14.12, 7.85], ["W", -9.42, -12.55, 6.29], ["W", -7.84, -10.99, 4.72], ["W", -6.27, -9.42, 3.15], ["W", -4.73, -7.81, 1.57], ["W", -3.15, -6.28, 0.01], ["W", -1.63, -4.71, -1.57], ["W", -7.85, -14.12, 7.85], ["W", -6.27, -12.57, 6.3], ["W", -4.73, -10.99, 4.75], ["W", -3.16, -9.43, 3.13], ["W", -1.58, -7.85, 1.57], ["W", 0.01, -6.27, -0.01], ["W", -3.18, -12.59, 6.32], ["W", -1.58, -10.99, 4.71], ["W", 0.01, -9.42, 3.14], ["W", 0.0, -12.55, 6.28], ["W", 1.57, -10.99, 4.71], ["W", -14.12, -4.73, 1.58], ["W", -10.99, -4.71, 1.57], ["W", -9.41, -3.15, -0.02], ["W", -12.56, -9.41, 6.28], ["W", -11.0, -7.84, 4.71], ["W", -9.4, -6.31, 3.14], ["W", -7.88, -4.73, 1.58], ["W", -6.3, -3.12, 0.01], ["W", -10.99, -10.98, 7.85], ["W", -9.43, -9.41, 6.27], ["W", -7.83, -7.86, 4.71], ["W", -6.3, -6.26, 3.15], ["W", -4.71, -4.71, 1.58], ["W", -3.14, -3.14, 0.0], ["W", -1.56, -1.57, -1.57], ["W", -9.42, -12.56, 9.43], ["W", -7.86, -10.99, 7.85], ["W", -6.3, -9.41, 6.29], ["W", -4.72, -7.84, 4.71], ["W", -3.14, -6.28, 3.14], ["W", -1.56, -4.71, 1.56], ["W", 0.02, -3.16, -0.02], ["W", -1.59, -7.84, 4.72], ["W", -0.01, -6.28, 3.14], ["W", -12.59, -3.09, 3.14], ["W", -12.55, -6.27, 6.31], ["W", -10.96, -4.68, 4.68], ["W", -7.85, -4.7, 4.72], ["W", -6.27, -3.14, 3.14], ["W", -4.66, -1.58, 1.57], ["W", -0.01, -18.83, -6.28]]}, "run_times": ["relaxations with the learned potential PET-MAD, and not DFT, 4 runs (200 atoms): 24 to 66 s each on 4 vCPUs (AMD EPYC).", "PBEsol relaxation, in VASP, 4 runs (200 atoms): 775 to 4,839 s each on 32 vCPUs (AMD EPYC, Intel Xeon).", "r²SCAN single point with optical matrix elements, in VASP, 6 runs (200 atoms): 2,029 to 3,437 s each on 32 vCPUs (AMD EPYC).", "PBEsol single point with optical matrix elements, in VASP, 6 runs (200 atoms): 1,462 to 3,012 s each on 32 vCPUs (AMD EPYC, Intel Xeon).", "LDA single point with optical matrix elements, in VASP, 6 runs (200 atoms): 1,051 to 2,728 s each on 32 vCPUs (AMD EPYC, Intel Xeon)."]}